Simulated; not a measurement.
{"series": "MoO2(CH3)I* → MoO2I* + CH3*, on the clean faces of conductors", "what_changes": "the face", "about": "These values are gathered from the members' own records, and the series may have further members that aren't given here. A pair of members is compared in the methods that have both. The methods disagree on it if two put it in opposite orders, each by more than any stated margin, and it's otherwise too close to tell if one is within that margin. Signs are counted likewise. A percentage is null where the mean size is within the margin. Agreement between methods doesn't show that they're right.", "quantities": [{"quantity": "the reaction's energy, in eV", "methods_and_checks": ["Plane-wave PAW DFT. rev-vdW-DF2 made the structures and vibrations, from starts that learned potentials proposed, and r²SCAN+rVV10, optB88-vdW and RPBE are single points on those structures. optB88-vdW is close kin to rev-vdW-DF2, so their agreement shows little, and RPBE has no dispersion, so it binds large fragments too weakly. A star marks what is adsorbed. Each fragment is alone in its cell on a clean face, where a film that grows is crowded and rough. Energies are electronic, with no zero-point energy unless they say so. Against 9 binding energies of H, O and small molecules on Ru, Rh and Ir, derived from measurements, the mean absolute error was 0.33 eV (29% of the mean size) in rev-vdW-DF2, 0.49 (43%) in r²SCAN+rVV10, 0.33 (29%) in optB88-vdW and 0.29 (25%) in RPBE. In rev-vdW-DF2, all of them were too strong. RPBE's error is mostly that of NH₃ and two alkanes, which it binds too weakly or not at all. In rev-vdW-DF2, 7 differences between them of over 0.2 eV (0.61 on average) were 25% off, and 100% had the right sign. So rev-vdW-DF2 missed our pass mark (0.2 eV and 25%, with differences under 50% off and 85% right in sign). Trends between faces are barely tested. No measured case had a halogen, a precursor or a large ligand, or was on Mo or a compound. In all 26 whole reactions that were checked against tabulated enthalpies (of metal halides, carbonyls and RuO₄), all four methods put the way from the gaseous precursor to the film too far uphill, by a mean 1.6 to 1.9 eV a molecule (47% to 57% of the mean size). Their spread doesn't show this error, and how it's shared among the steps is unknown."], "members": [{"member": "Mo(110)", "note": "MoO2I* is 0.47 eV higher in rev-vdW-DF2 in the lowest pose found with no bond past the usual limit.", "rev-vdW-DF2": -0.59, "r²SCAN+rVV10": -0.6, "optB88-vdW": -0.58, "RPBE": -0.59}, {"member": "Mo(111)", "note": "MoO2I* has a pose 0.33 eV lower in rev-vdW-DF2 that counts as broken, though its Mo–I distance is only 3.57 Å, so its energy depends on where a bond is taken to end.", "rev-vdW-DF2": -0.29, "r²SCAN+rVV10": -0.34, "optB88-vdW": -0.37, "RPBE": -0.42}, {"member": "Mo(321)", "rev-vdW-DF2": -0.26, "r²SCAN+rVV10": -0.35, "optB88-vdW": -0.25, "RPBE": -0.33}], "agreement": {"margin": 0.05, "all methods but RPBE": {"on_each_member's_sign": {"agree": 3, "disagree": 0}, "on_each_pair's_order": {"agree": 2, "disagree": 0, "too_close_to_tell": 1}}, "all methods": {"on_each_member's_sign": {"agree": 3, "disagree": 0}, "on_each_pair's_order": {"agree": 2, "disagree": 0, "too_close_to_tell": 1}}, "r²SCAN+rVV10 against rev-vdW-DF2": {"on_each_member's_sign": {"agree": 3, "disagree": 0}, "on_each_pair's_order": {"agree": 2, "disagree": 0, "too_close_to_tell": 1}, "mean_difference": -0.05, "mean_absolute_difference_as_percent_of_the_mean_size": 13.2, "mean_absolute_difference_in_changes_between_members_as_percent_of_their_mean_size": 24.2}, "optB88-vdW against rev-vdW-DF2": {"on_each_member's_sign": {"agree": 3, "disagree": 0}, "on_each_pair's_order": {"agree": 2, "disagree": 0, "too_close_to_tell": 1}, "mean_difference": -0.02, "mean_absolute_difference_as_percent_of_the_mean_size": 8.8, "mean_absolute_difference_in_changes_between_members_as_percent_of_their_mean_size": 27.3}, "RPBE against rev-vdW-DF2": {"on_each_member's_sign": {"agree": 3, "disagree": 0}, "on_each_pair's_order": {"agree": 2, "disagree": 0, "too_close_to_tell": 1}, "mean_difference": -0.0667, "mean_absolute_difference_as_percent_of_the_mean_size": 17.5, "mean_absolute_difference_in_changes_between_members_as_percent_of_their_mean_size": 39.4}}}, {"quantity": "the barrier, as the rise from the reactants to the highest of them, the top and the products, in eV", "methods_and_checks": ["Plane-wave PAW DFT. rev-vdW-DF2 made the structures and vibrations, from starts that learned potentials proposed, and r²SCAN+rVV10, optB88-vdW and RPBE are single points on those structures. optB88-vdW is close kin to rev-vdW-DF2, so their agreement shows little, and RPBE has no dispersion, so it binds large fragments too weakly. A star marks what is adsorbed. Each fragment is alone in its cell on a clean face, where a film that grows is crowded and rough. Energies are electronic, with no zero-point energy unless they say so. Against 15 barriers of small molecules on Ru, Rh, Ir and NiAl, derived from measurements (three are those of functionals that match molecular beams, one of them RPBE), the mean absolute error was 0.41 eV (46% of the mean size) in rev-vdW-DF2, 0.50 (55%) in r²SCAN+rVV10, 0.35 (39%) in optB88-vdW and 0.16 (18%) in RPBE. On average rev-vdW-DF2 put the 7 from the gas 0.56 eV (77%) too low, the 5 splittings on the surface 0.29 eV (31%) too low and the 3 recombinations 0.28 eV (22%) too high. In rev-vdW-DF2, 29 differences between them of over 0.2 eV (0.87 on average) were 58% off, and 86% had the right sign. So rev-vdW-DF2 missed our pass mark (0.2 eV and 25%, with differences under 50% off and 85% right in sign). RPBE met it. Trends between faces are barely tested. No measured case had a halogen, a precursor or a large ligand, or was on Mo or a silicide. In all 26 whole reactions that were checked against tabulated enthalpies (of metal halides, carbonyls and RuO₄), all four methods put the way from the gaseous precursor to the film too far uphill, by a mean 1.6 to 1.9 eV a molecule (47% to 57% of the mean size). Their spread doesn't show this error, and how it's shared among the steps is unknown."], "members": [{"member": "Mo(110)", "note": "MoO2I* is 0.47 eV higher in rev-vdW-DF2 in the lowest pose found with no bond past the usual limit. ", "rev-vdW-DF2": 0.3, "r²SCAN+rVV10": 0.32, "optB88-vdW": 0.31, "RPBE": 0.32}, {"member": "Mo(111)", "note": "MoO2I* has a pose 0.33 eV lower in rev-vdW-DF2 that counts as broken, though its Mo–I distance is only 3.57 Å, so its energy depends on where a bond is taken to end.", "rev-vdW-DF2": 0.04, "r²SCAN+rVV10": 0.04, "optB88-vdW": 0.0, "RPBE": 0.0}, {"member": "Mo(321)", "note": "On the lowest proposed path DFT couldn't converge this step's saddle, so the barrier is only an estimate, which may be too high or too low.", "r²SCAN+rVV10": 0.59, "optB88-vdW": 0.66, "RPBE": 0.6}]}]}